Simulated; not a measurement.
{"material": "amorphous SiO₂/largely crystalline HfO₂ with an oxide layer of 75% Gd and 25% Ca", "family": "dipole layers between amorphous silica and largely crystalline hafnia", "design": {"dopant": "Gd", "codopant": "Ca", "share": 25}, "added_cations_1e14_per_cm2": {"Ca": 1.81, "Gd": 5.44}, "method": "Learned potentials made this structure. NEP89 quenched the two films, and PET-MAD relaxed them, and then, with every mass set to 25 u, melted the middle of the stack at 5000 K, held it at 3200 K for 4.5 ps, cooled it to 1400 K in 9 ps and then to 100 K, and relaxed it. r²SCAN in VASP at 420 eV (PAW, Γ point, dipole correction) then relaxed it for up to 12 steps, towards 0.12 eV/Å. Atoms tagged 0 stayed where the potentials put them, and those tagged 2 moved as one body. A threshold shift is the vacuum step of a blank, which is the same stack with a layer of HfO₂, less this stack's. The learned potential is poor for open 4f shells, so it melted Y in place of Gd, and only the DFT relaxation tells the two apart. There Gd is trivalent, with its 4f electrons held in the core, so their levels are left out of the gap. Our DFT code has no PAW file of Eu, Gd or Yb with 4f in the core, so VASP calculated these cells. The undoped ones are our DFT code's.", "check_against_measurements": "This method missed its check: for six elements, differences between mean shifts were 0.32 V off, where 0.25 was allowed and predicting no change gives 0.44. That supports a large change's direction, and not its size. The other quantities are unchecked. No measured shift was compared for Ca. Measured with Gd alone, in other stacks: about −0.35 V from a cap of unknown dose, though +0.11 V without the gate's silicon overlayer (Caraveo-Frescas et al., Applied Physics Letters, 2012).", "limits": "There is no silicon channel, gate metal or fixed charge, and the layer was put at the interface by hand. The potentials have no explicit long-range electrostatics. PET-MAD's energies favour large dipoles more than r²SCAN's do, so it probably exaggerates differences between layers. The slab's free faces can set its gap. The melt's height is fixed by an assumed volume for each oxide, which the added thickness mostly repeats.", "note": "This is one small glass. Its step scatters from glass to glass by 0.6 to 1.2 V, depending on the layer, so only the mean of many is a prediction. A state's shares are of its weight inside VASP's PAW spheres, and another division would give other shares.", "zero_of_the_shifts": "The blank only adds HfO₂ to HfO₂, which should shift nothing, yet its vacuum step lies 0.26 ± 0.05 V from that of the stack with no layer, for an unknown cause. So the zero of these shifts is unsure by about that much, and those from the blank were mostly more negative than the measured ones.", "threshold_shift_of_all_cells_V": {"mean": -0.67, "standard_error": 0.079, "cells": 127, "mean_from_the_stack_with_no_layer": -0.409}, "r2SCAN": {"vacuum_step_hafnia_less_silica_eV": 1.799, "slab_gap_eV": 1.508, "highest_filled_state_shares": {"O": 0.94, "Si": 0.0, "Hf": 0.06, "Gd": 0.0, "Ca": 0.0}, "lowest_empty_state_shares": {"O": 0.64, "Si": 0.35, "Hf": 0.0, "Gd": 0.01, "Ca": 0.0}, "threshold_shift_V": -3.029, "largest_force_left_eV_per_angstrom": 0.236, "dopants": {"Ca": {"effective_coordination_number": 4.4, "oxygen_bond_angstrom": 2.293, "share_of_its_oxygens_on_Si": 0.6, "share_of_its_oxygens_on_Hf": 0.4}, "Gd": {"effective_coordination_number": 5.1, "oxygen_bond_angstrom": 2.29, "share_of_its_oxygens_on_Si": 0.48, "share_of_its_oxygens_on_Hf": 0.48}}, "Si_O_Si_bridges": 42, "oxygens_on_one_Si": 11, "O_O_bonds": 0}, "structure_from_the_learned_potentials": {"cell_angstrom": [10.5, 10.5, 29.0], "elements": "O Si O O Si Si O O O O O Si O Si O Si O O Si O O O O Si Si O Si O Si O Si O O O Si Si O O Si O O O Si O Si O Si Si Si O O O Si Si O O O Si O O O O O O O Si O O O O O O O O O Hf Hf O O O O O O O O Hf O O O O O O O Hf O O O O O O Hf Hf O O O O Hf O Hf Hf O O O Hf Hf O O O O Hf O O O Hf O Hf O O O Hf Hf Hf O Hf O Hf O Hf Hf Hf Hf O O Hf Gd O O O Gd Ca O O O O Gd Gd Gd O O Gd Ca O O", "tags": "1000001100100110001011011011110010101011100100010011000011100010000010102122111222221221122212122111122111111221111212211121222222222211112211111111111111111111111", "positions_angstrom": [[8.415, 9.449, 9.609], [5.124, 1.172, 6.197], [5.323, 3.706, 8.535], [8.865, 1.651, 5.9], [7.66, 2.62, 6.419], [10.136, 1.412, 6.87], [7.928, 1.577, 12.159], [4.047, 0.242, 10.312], [8.237, 4.099, 6.166], [4.528, 6.225, 8.541], [0.055, 8.662, 12.134], [8.641, 9.618, 8.027], [7.549, 8.554, 5.175], [4.754, 1.369, 11.167], [3.572, 2.413, 11.523], [0.167, 6.698, 8.561], [8.772, 8.165, 7.325], [3.753, 8.69, 9.002], [2.928, 10.001, 9.409], [9.89, 0.076, 7.748], [7.298, 4.297, 11.881], [5.33, 0.913, 12.621], [0.75, 8.021, 7.765], [9.823, 7.296, 11.616], [1.253, 9.784, 12.04], [2.434, 0.303, 8.061], [7.363, 8.657, 10.565], [8.184, 7.567, 11.428], [2.511, 3.586, 11.031], [3.286, 4.49, 9.96], [5.025, 7.752, 8.586], [9.002, 6.321, 5.356], [6.005, 1.898, 10.288], [10.246, 2.674, 7.899], [8.4, 3.189, 11.92], [6.013, 2.256, 8.732], [9.506, 3.301, 13.064], [3.163, 4.462, 7.138], [10.392, 2.874, 9.473], [1.942, 3.995, 12.44], [6.747, 9.678, 11.648], [3.552, 1.296, 5.817], [1.809, 5.321, 6.835], [2.431, 9.46, 13.131], [9.44, 5.14, 6.385], [1.423, 5.681, 8.388], [2.34, 0.419, 6.451], [9.517, 6.779, 15.946], [8.935, 7.883, 5.716], [7.305, 10.165, 7.302], [1.709, 9.747, 10.441], [8.25, 7.451, 15.137], [4.047, 4.688, 8.53], [1.264, 8.144, 6.216], [5.156, 1.198, 7.835], [0.493, 4.634, 6.115], [6.192, 7.969, 9.697], [6.92, 0.417, 12.707], [9.141, 3.055, 10.365], [9.471, 5.82, 7.862], [0.996, 1.225, 6.045], [10.416, 8.448, 5.312], [9.803, 6.104, 12.64], [2.024, 6.709, 5.969], [6.22, 2.295, 5.707], [6.49, 9.203, 6.254], [7.465, 2.416, 8.023], [5.609, 8.139, 7.11], [10.362, 6.989, 10.094], [2.268, 9.375, 5.928], [1.343, 2.873, 10.042], [5.518, 10.246, 5.52], [4.486, 5.04, 23.775], [5.699, 1.651, 20.066], [6.97, 10.289, 22.007], [8.445, 3.29, 23.394], [6.017, 3.412, 19.038], [0.196, 0.009, 15.341], [0.44, 3.236, 18.001], [1.721, 3.286, 22.008], [4.488, 8.538, 23.771], [6.968, 3.29, 22.012], [9.693, 3.298, 21.807], [4.489, 1.539, 23.772], [8.111, 3.754, 18.595], [5.856, 5.04, 22.302], [4.446, 10.291, 21.814], [3.965, 3.404, 18.331], [8.428, 1.747, 20.083], [1.721, 6.786, 22.01], [2.046, 1.534, 23.822], [9.74, 1.542, 23.76], [5.796, 8.359, 20.137], [0.607, 5.037, 22.293], [9.528, 7.727, 17.293], [7.3, 8.541, 23.823], [2.045, 5.034, 23.823], [0.545, 1.321, 20.139], [3.701, 8.282, 15.613], [2.246, 1.148, 17.594], [7.748, 3.826, 16.514], [0.61, 8.535, 22.291], [4.442, 6.792, 21.816], [0.103, 5.025, 20.189], [0.339, 8.748, 19.985], [0.929, 2.593, 14.976], [4.202, 1.749, 17.002], [6.737, 4.641, 14.98], [9.118, 0.035, 19.788], [0.611, 1.536, 22.29], [7.301, 1.538, 23.822], [3.823, 1.543, 15.132], [6.131, 2.498, 17.151], [1.604, 10.278, 19.044], [2.704, 5.052, 17.833], [2.046, 8.538, 23.822], [0.72, 0.764, 12.456], [6.97, 6.789, 22.012], [1.723, 10.287, 22.005], [0.363, 1.701, 16.76], [7.434, 10.48, 14.141], [3.966, 6.597, 18.194], [9.739, 5.042, 23.768], [9.782, 3.224, 19.643], [9.741, 8.538, 23.763], [8.446, 6.788, 23.395], [4.441, 3.295, 21.817], [9.693, 6.79, 21.806], [7.299, 5.039, 23.825], [3.191, 3.285, 23.401], [8.447, 10.288, 23.392], [5.858, 1.539, 22.3], [9.696, 10.29, 21.806], [3.193, 10.286, 23.398], [4.98, 10.428, 17.551], [10.207, 6.848, 19.332], [3.485, 9.671, 19.377], [3.884, 8.53, 17.589], [3.193, 6.785, 23.401], [5.859, 8.54, 22.3], [5.493, 10.245, 19.572], [3.17, 5.032, 15.987], [8.233, 6.764, 19.267], [6.334, 6.665, 19.04], [9.502, 1.28, 14.039], [10.15, 0.184, 18.042], [5.627, 6.982, 13.796], [6.282, 5.148, 17.563], [7.811, 9.072, 16.741], [0.489, 4.79, 14.145], [9.269, 5.169, 16.037], [6.037, 7.881, 17.246], [7.463, 9.927, 18.789], [5.85, 5.056, 20.153], [5.159, 6.067, 15.79], [1.478, 8.77, 15.343], [2.384, 1.91, 13.65], [0.422, 6.937, 15.136], [8.92, 2.199, 16.014], [7.474, 5.973, 13.398], [4.643, 8.907, 13.698], [1.913, 8.953, 17.48], [1.107, 6.152, 18.087]]}, "structure_after_r2SCAN": {"cell_angstrom": [10.5, 10.5, 29.0], "elements": "O Si O O Si Si O O O O O Si O Si O Si O O Si O O O O Si Si O Si O Si O Si O O O Si Si O O Si O O O Si O Si O Si Si Si O O O Si Si O O O Si O O O O O O O Si O O O O O O O O O Hf Hf O O O O O O O O Hf O O O O O O O Hf O O O O O O Hf Hf O O O O Hf O Hf Hf O O O Hf Hf O O O O Hf O O O Hf O Hf O O O Hf Hf Hf O Hf O Hf O Hf Hf Hf Hf O O Hf Gd O O O Gd Ca O O O O Gd Gd Gd O O Gd Ca O O", "tags": "1000001100100110001011011011110010101011100100010011000011100010000010102122111222221221122212122111122111111221111212211121222222222211112211111111111111111111111", "positions_angstrom": [[8.385, 9.484, 9.603], [5.124, 1.172, 6.197], [5.323, 3.706, 8.535], [8.865, 1.651, 5.9], [7.66, 2.62, 6.419], [10.136, 1.412, 6.87], [7.854, 1.539, 12.124], [3.951, 0.236, 10.341], [8.237, 4.099, 6.166], [4.528, 6.225, 8.541], [-0.024, 8.652, 12.091], [8.641, 9.618, 8.027], [7.549, 8.554, 5.175], [4.721, 1.346, 11.172], [3.594, 2.436, 11.512], [0.167, 6.698, 8.561], [8.772, 8.165, 7.325], [3.753, 8.69, 9.002], [2.886, 9.976, 9.404], [9.89, 0.076, 7.748], [7.22, 4.228, 11.613], [5.297, 0.843, 12.599], [0.75, 8.021, 7.765], [9.793, 7.265, 11.579], [1.13, 9.798, 11.903], [2.434, 0.303, 8.061], [7.357, 8.654, 10.562], [8.166, 7.513, 11.332], [2.518, 3.573, 11.004], [3.285, 4.49, 9.935], [5.025, 7.752, 8.586], [9.002, 6.321, 5.356], [5.973, 1.823, 10.26], [10.246, 2.674, 7.899], [8.323, 3.142, 11.835], [6.013, 2.256, 8.732], [9.348, 3.348, 13.037], [3.163, 4.462, 7.138], [10.438, 2.789, 9.488], [1.858, 4.018, 12.337], [6.753, 9.623, 11.689], [3.552, 1.296, 5.817], [1.809, 5.321, 6.835], [2.372, 9.56, 12.936], [9.44, 5.14, 6.385], [1.423, 5.681, 8.388], [2.34, 0.419, 6.451], [9.407, 6.929, 15.612], [8.935, 7.883, 5.716], [7.305, 10.165, 7.302], [1.601, 9.671, 10.313], [8.135, 7.542, 14.768], [4.047, 4.688, 8.53], [1.264, 8.144, 6.216], [5.156, 1.198, 7.835], [0.493, 4.634, 6.115], [6.183, 7.989, 9.683], [6.882, 0.388, 12.726], [9.176, 2.912, 10.36], [9.471, 5.82, 7.862], [0.996, 1.225, 6.045], [10.416, 8.448, 5.312], [9.79, 6.002, 12.49], [2.024, 6.709, 5.969], [6.22, 2.295, 5.707], [6.49, 9.203, 6.254], [7.465, 2.416, 8.023], [5.609, 8.139, 7.11], [10.376, 7.028, 10.064], [2.268, 9.375, 5.928], [1.42, 2.812, 9.959], [5.518, 10.246, 5.52], [4.546, 5.116, 23.394], [5.758, 1.689, 19.718], [7.031, 10.365, 21.626], [8.506, 3.366, 23.013], [6.023, 3.471, 18.766], [0.691, 0.321, 15.003], [0.793, 3.458, 17.752], [1.781, 3.362, 21.628], [4.549, 8.614, 23.391], [7.028, 3.367, 21.631], [9.753, 3.374, 21.426], [4.549, 1.615, 23.391], [8.235, 3.857, 18.327], [5.916, 5.116, 21.921], [4.506, 10.368, 21.434], [4.074, 3.461, 17.959], [8.55, 1.796, 19.68], [1.781, 6.862, 21.63], [2.106, 1.61, 23.441], [9.801, 1.618, 23.38], [5.855, 8.381, 19.759], [0.668, 5.113, 21.913], [9.467, 7.978, 16.879], [7.36, 8.617, 23.442], [2.106, 5.11, 23.443], [0.641, 1.452, 19.789], [3.649, 8.234, 15.427], [2.41, 1.194, 17.41], [7.777, 3.849, 16.314], [0.671, 8.612, 21.91], [4.502, 6.868, 21.435], [0.202, 5.119, 19.823], [0.383, 8.846, 19.664], [0.959, 2.779, 14.839], [4.344, 1.721, 16.788], [6.631, 4.475, 14.77], [9.213, 0.08, 19.398], [0.671, 1.612, 21.91], [7.362, 1.615, 23.441], [3.926, 1.553, 14.945], [6.261, 2.475, 16.925], [1.737, 10.344, 18.857], [2.447, 4.949, 17.574], [2.106, 8.614, 23.441], [0.546, 0.774, 12.195], [7.03, 6.865, 21.631], [1.784, 10.363, 21.625], [0.584, 1.831, 16.594], [7.42, 10.495, 14.171], [3.875, 6.485, 17.853], [9.799, 5.118, 23.387], [9.884, 3.303, 19.339], [9.801, 8.614, 23.382], [8.507, 6.864, 23.014], [4.501, 3.371, 21.436], [9.754, 6.866, 21.426], [7.359, 5.115, 23.444], [3.252, 3.361, 23.02], [8.507, 10.364, 23.011], [5.918, 1.615, 21.919], [9.757, 10.366, 21.426], [3.253, 10.362, 23.017], [5.124, 10.362, 17.239], [10.241, 6.947, 19.021], [3.604, 9.705, 19.095], [3.906, 8.435, 17.42], [3.253, 6.862, 23.02], [5.919, 8.616, 21.919], [5.605, 10.279, 19.256], [2.872, 4.986, 15.718], [8.306, 6.798, 18.876], [6.413, 6.684, 18.731], [9.499, 1.355, 13.979], [10.331, 0.286, 17.724], [5.507, 6.842, 13.591], [6.342, 5.137, 17.297], [7.538, 9.192, 16.33], [0.576, 4.869, 14.072], [9.144, 5.313, 15.735], [5.972, 7.796, 16.957], [7.553, 9.957, 18.47], [5.913, 5.116, 19.833], [4.971, 5.897, 15.6], [1.453, 8.772, 15.286], [2.283, 1.706, 13.62], [0.31, 7.038, 14.794], [9.071, 2.238, 15.952], [7.411, 5.838, 13.272], [4.514, 8.74, 13.458], [1.968, 8.985, 17.358], [1.046, 6.321, 17.69]]}, "run_times": ["melt and quench of 2 cells with the learned potential PET-MAD, 64 runs (163 atoms): 2,271 to 5,568 s each on 4 vCPUs (AMD EPYC, Intel Xeon).", "r²SCAN relaxation in VASP, 127 runs (163 atoms): 936 to 10,244 s each on 16 vCPUs (AMD EPYC, Intel Xeon).", "HSE06 single point in VASP, 4 runs (163 atoms): 1,462 to 2,427 s each on 16 vCPUs (AMD EPYC, Intel Xeon)."]}